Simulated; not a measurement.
{"formula": "Y3Mg3AgGa2", "space_group": "P-62m", "property": "Bader charges", "method": {"name": "r²SCAN, with Bader's analysis of the density", "program": "our DFT code", "known_error": "In our tests on over 100 crystals, our DFT code's and VASP's mean charges of an element differed by 0.01 e in the median, and by about 0.3 e at most, in perchlorates, where our DFT code's match a calculation with all the electrons."}, "notes": ["A Bader charge is not an oxidation state: in a salt it's usually smaller, and in an alloy it also counts how the atoms share the space.", "Our own script averages the atoms' charges, and gives any maximum of the density on a bond between two like atoms of a non-metal or metalloid to those atoms.", "Electrons between the atoms, as in an electride, count as an atom's unless the density has a maximum there."], "values": {"mean_charges_e": {"Y": 1.52, "Mg": 1.32, "Ag": -3.19, "Ga": -2.68}, "mean_basin_volumes_Å3": {"Y": 18.3, "Mg": 8.5, "Ag": 45.4, "Ga": 39.4}}, "structure": {"cell": {"a": 7.365, "c": 4.358}, "sites": [["Y", "3f", 0.4222, 0, 0], ["Mg", "3g", 0.7547, 0, 0.5], ["Ag", "1a", 0, 0, 0], ["Ga", "2d", "1/3", "2/3", 0.5]], "relaxed_in": "r²SCAN", "starting_structure": "a calculated one from the Open Quantum Materials Database"}, "ground_state": {"method": "r²SCAN", "program": "our DFT code", "energy_above_hull_meV_per_atom": 0, "magnetic_order": "none"}, "run_times": {"this_property": ["Our DFT code, r²SCAN single point with Bader charges (9 atoms, 588 k-points): 31 s on 4 vCPUs (AMD EPYC)."]}}